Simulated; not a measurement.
{"formula": "Rb2BaPa2O7", "space_group": "I4/mmm", "property": "refractive index and optical absorption", "method": {"name": "r²SCAN with spin–orbit coupling, by independent particles, with the shift that would give HSE06's gap without the coupling, and without excitons, local fields or phonons", "program": "dft", "known_error": "In our tests it missed 15 measured gaps of compounds of Tl, Pb or Bi by 0.4 eV on average, mostly too low, and eight refractive indices were 4% too high."}, "notes": ["Each transition is smeared by 0.1 eV, which limits how well an onset is placed.", "r²SCAN misplaces the f levels of Pa, so the transitions from or to them are unreliable.", "The remaining notes are on the crystal's structure and ground state.", "Few compounds of Pa have been made, so a missing competing phase is likelier than usual.", "Where empty 5f levels set the gap, that in r²SCAN can be far narrower than a hybrid functional's, and we haven't tested it against measurement.", "With spin–orbit coupling a gap in r²SCAN is usually too narrow, so it needn't be nearer the real one than the gap without."], "structure": {"cell": {"a": 4.419, "c": 23.03}, "sites": [["Rb", "4e", 0, 0, 0.1938], ["Ba", "2a", 0, 0, 0], ["Pa", "4e", 0, 0, 0.4035], ["O", "2b", 0, 0, 0.5], ["O", "4e", 0, 0, 0.3162], ["O", "8g", 0, 0.5, 0.0858]], "relaxed_in": "r²SCAN", "starting_structure": "a calculated one from the Alexandria database"}, "values": {"refractive_index_at_long_wavelengths": 1.86, "electronic_permittivity": 3.44, "refractive_index_at_589_nm": 1.89, "refractive_index_at_589_nm_by_polarisation": {"across c": 1.87, "along c": 1.92}, "birefringence_at_long_wavelengths": 0.046, "birefringence_at_589_nm": 0.046, "abbe_number": 40, "onset_of_direct_absorption_at_1_per_μm_eV": 5.04, "onset_above_band_gap_eV": 0.51, "onset_of_direct_absorption_at_10_per_μm_eV": 5.87, "direct_absorption_at_589_nm_per_μm": 0, "efficiency_of_an_ideal_solar_cell_0.5_μm_thick_by_direct_absorption_percent": 0.0}, "ground_state": {"method": "r²SCAN", "program": "dft", "energy_above_hull_meV_per_atom": 0, "magnetic_order": "none"}, "notes_on_the_results": {"notes": ["Every transition is moved up by 1.50 eV, which without the coupling would make the least direct gap 4.98 eV, as in HSE06. The coupling narrows r²SCAN's least direct gap by 0.41 eV, to 3.07 eV, which the shift makes 4.57 eV. It narrows r²SCAN's band gap by 0.45 eV, and the same change turns the 4.98 eV in HSE06 into 4.53 eV.", "Direct absorption that is under 1 per μm, but can still matter in a thick piece, begins at the least direct gap of 4.57 eV.", "Some polarisation reaches 1 per μm at 5.01 eV, and at 5.14 eV all of them do, a spread of 0.13 eV. By axis, it is first reached at 5.01 eV across c and 5.14 eV along c.", "Up to 12 eV, the mean ε₂, smoothed by 0.1 eV, has a peak of 4.6 at 9.5 eV.", "Without the coupling, by the same functional and shift, absorption would reach 1 per μm at 5.38 eV, which is 0.40 eV above its band gap of 4.98 eV; the index at 589 nm would be 1.89; the Abbe number would be 39.9; a film's efficiency would be 0.0%."]}, "run_times": {"this_property": ["r²SCAN single point (12 atoms, 49 k-points): 10 s on 4 vCPUs (Intel Xeon).", "HSE06 single point with band energies (12 atoms, 25 k-points, bands at 4 k-points): 50 s on 16 vCPUs (Intel Xeon).", "r²SCAN+SOC single point with band energies (12 atoms, 49 k-points, with a search for the band edges over many further k-points): 26 s on 16 vCPUs (Intel Xeon).", "r²SCAN+SOC single point with independent-particle optics (12 atoms, 64 k-points, 8,000-point k-mesh for the optics, 148 empty bands): 42 min on 32 vCPUs (Intel Xeon).", "r²SCAN single point with independent-particle optics (12 atoms, 64 k-points, 8,000-point k-mesh for the optics, 122 bands): 69 s on 16 vCPUs (AMD EPYC).", "r²SCAN single point with independent-particle optics (12 atoms, 100 k-points, 50-point k-mesh for the optics, 122 bands, k·p interpolation between the k-points): 66 s on 4 vCPUs (Intel Xeon).", "Together these used 23 vCPU-hours."]}}